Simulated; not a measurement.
{"formula": "Ba2Ag4AuGa3", "space_group": "P-4m2", "property": "optical response and colour of a metal", "method": {"name": "r²SCAN", "program": "dft", "known_error": "In our tests on 21 metals, its reflectance near 633 nm missed the measured one by 4 percentage points in the median, but by 19 to 28 in copper, TiN and AuAl₂, and in an earlier test by 38 in VN."}, "notes": ["The spectrum is that of independent particles, without local fields or spin–orbit coupling. The free electrons' damping isn't calculated, but taken as 0.1 eV. The transitions between bands are smeared by 0.1 eV, and their lifetimes, which would smooth peaks and dips, are left out.", "A reflectance is a flat surface's at normal incidence, and the colour is that of its mirror reflection in daylight. They and ε are means over polarisations. The film is free-standing and has that mean ε, and the sunlight is AM1.5G. The sphere is far smaller than the wavelength, and a value for a range is a mean over photon energy.", "r²SCAN puts the filled d bands of Ag too high, so any transitions from them begin too low, in a true metal by some tenths of an eV.", "The lowest plasmon is taken as the first energy at which ε₁ rises through zero with an ε₂ under 2, or under 5 if that zero is sharp. The strongest peak of energy loss can lie far higher. Over 8 eV ε₁ often grazes zero, so the plasmon can be many eV wide, and another zero could have counted. Its energy hasn't been tested against measurement."], "values": {"unscreened_plasma_energy_of_free_electrons_eV": 4.09, "least_unscreened_plasma_energy_over_polarisations_eV": 3.1, "polarisation_of_plasmon_and_onset": "across c", "lowest_plasmon_eV": 8.3, "interband_onset_eV": null, "reflectance_percent": {"450 nm": 62, "550 nm": 65, "633 nm": 65, "650 nm": 65}, "permittivity_at_633_nm": {"ε1": -9.8, "ε2": 15}, "interband_ε2": {"0.5 eV": 77, "0.75 eV": 56, "1 eV": 33, "1.25 eV": 23, "1.5 eV": 18, "2 eV": 14, "3 eV": 4.8, "5 eV": 5.0}, "plasmonic_quality_−ε1/ε2_at_633_nm": 0.66, "colour_CIELAB": {"L*": 84, "a*": -1, "b*": 2, "C*": 2}, "sunlight_absorbed_by_an_opaque_piece_percent": 33, "daylight_through_a_10_nm_film_percent": 31, "width_of_hyperbolic_range_eV": 0.0, "absorption_of_a_small_sphere_in_water_um2_per_um3": {"400 to 700 nm": 29, "700 to 1350 nm": 5.4}, "mean_interband_ε2_from_800_to_2500_nm": 40}, "structure": {"cell": {"a": 4.752, "c": 10.532}, "sites": [["Ba", "2g", 0, 0.5, 0.2573], ["Ag", "1a", 0, 0, 0], ["Ag", "1b", 0.5, 0.5, 0], ["Ag", "2g", 0, 0.5, 0.6362], ["Au", "1c", 0.5, 0.5, 0.5], ["Ga", "1d", 0, 0, 0.5], ["Ga", "2g", 0, 0.5, 0.8882]], "relaxed_in": "r²SCAN", "starting_structure": "a calculated one from the Alexandria database"}, "ground_state": {"method": "r²SCAN", "program": "dft", "energy_above_hull_meV_per_atom": 84, "magnetic_order": "none"}, "notes_on_the_results": {"notes": ["The free electrons' plasma energy is 4.09 eV (4.5 across c and 3.1 along c). The plasmon is given for light polarised across c, where the crystal conducts best. With the transitions between bands, the lowest plasmon lies at 8.30 eV, where that polarisation's ε₁ rises through zero and ε₂, with the free electrons' part, is 1.8.", "Up to 8 eV, the mean ε₂ of the transitions between bands has a local peak of 5.4 at 4.1 eV. For light polarised across c, the ε₂ of the transitions between bands is already over 1 at 0.3 eV, the lowest energy that is looked at, so no onset is given. A clear window, in which it stays under 1 just above the plasmon, is looked for only where the plasmon lies under 5 eV.", "Between 0.5 and 5 eV, a small sphere of it in water absorbs with its most prominent peak at 3.15 eV, where its cross-section for each volume is 77 μm² per μm³ and ε is −2.1 + 3.3i for the polarisation that absorbs most. The sphere's plasmon needs ε₁ near −3.5 and a small ε₂.", "From 3.40 eV to 4.20 eV, ε₁ is negative for one polarisation and positive for another, and that is the widest of several such stretches. But to count as hyperbolic it has to be larger in size than ε₂ in both, and no such range is 0.05 eV wide. Within that stretch it comes nearest at 3.80 eV, where ε is −2.2 + 5.0i across c and 2.4 + 5.0i along c."]}, "run_times": {"this_property": ["r²SCAN single point with independent-particle optics (10 atoms, 256 k-points, 128-point k-mesh for the optics, 158 bands, k·p interpolation between the k-points): 1.9 min on 4 vCPUs (AMD EPYC)."]}}